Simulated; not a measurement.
{"formula": "ZrNi9Sn2", "space_group": "P4/mmm", "property": "plasma frequency and Fermi velocity", "method": {"name": "r²SCAN", "program": "The DFT code and BoltzTraP2 26.3.1", "known_error": "In our tests on 28 metals, its plasma frequencies missed the measured ones by 13% in the median and were mostly too high, most of all in the magnets Fe and FeSn, at 1.7 and 2.6 times the measured."}, "notes": ["BoltzTraP2 interpolated the bands from 355 irreducible k-points. The sums over the Fermi surface are at 300 K, without spin–orbit coupling. The plasma frequency is Drude's, unscreened. All electrons are taken to have one mean free path λ, which isn't calculated. Correlations that make electrons heavier are left out."], "values": {"plasma_frequency_eV": 2.4, "rms_fermi_velocity_1e5_m_per_s": 3.14, "resistivity_times_mean_free_path_1e-16_ohm_m2": 29.9, "lowest_plasma_frequency_eV": 2.26, "highest_plasma_frequency_eV": 2.46, "resistivity_times_mean_free_path_along_best_axis_1e-16_ohm_m2": 27.8, "resistivity_times_mean_free_path_along_worst_axis_1e-16_ohm_m2": 35.0}, "structure": {"cell": {"a": 3.708, "c": 11.023}, "sites": [["Zr", "1a", 0, 0, 0], ["Ni", "1c", 0.5, 0.5, 0], ["Ni", "2e", 0, 0.5, 0.5], ["Ni", "2h", 0.5, 0.5, 0.3355], ["Ni", "4i", 0, 0.5, 0.1676], ["Sn", "2g", 0, 0, 0.3337]], "relaxed_in": "r²SCAN", "starting_structure": "a calculated one from the Alexandria database"}, "ground_state": {"method": "r²SCAN", "program": "dft", "energy_above_hull_meV_per_atom": 12, "magnetic_order": "none"}, "notes_on_the_results": {"notes": ["The plasma frequency is 2.46 eV in the ab plane and 2.26 along c, with a root mean square of 2.40. On their own k-mesh, these sums have 0.28 states per eV and atom at the Fermi level.", "The resistivity times λ is 27.8 × 10⁻¹⁶ Ω m² in the ab plane and 35.0 along c, with a harmonic mean of 29.9."]}, "run_times": {"this_property": ["r²SCAN single point with band energies (12 atoms, 288 k-points, bands at 60 k-points): 19 s on 4 vCPUs (AMD EPYC).", "r²SCAN single point with band energies, 4 runs (12 atoms, 288 k-points): from 9 s (bands at 140 k-points) to 21 s (bands at 320 k-points) on 16 vCPUs (AMD EPYC), summing to 70 s.", "BoltzTraP2, band interpolation and Boltzmann transport, 3 runs (12 atoms, 11 bands): from 5 s (60 irreducible k-points) to 5 s (355 irreducible k-points) on 4 vCPUs (AMD EPYC), summing to 15 s.", "Together these used 21 vCPU-minutes."]}}